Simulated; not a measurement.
{"formula": "MgVFe4", "space_group": "F-43m", "property": "orbital make-up of the electronic states", "method": {"name": "r²SCAN, with Löwdin's projections of the states", "program": "our DFT code", "known_error": "In our tests on 61 crystals, our DFT code and VASP agreed within 0.05 eV on a centre and 1 point on a share nine times in ten, but another choice of orbitals often changes a share by 10 to 60% of itself, and typically moves a centre by 0.1 eV, or by 0.3 for an early metal's d and 0.7 for a metal's p."}, "notes": ["Our DFT code projects the states on free atoms' orbitals, made orthogonal by Löwdin's method, and our own script averages over energy, so counts and shares are approximate.", "A shell's centre is the mean energy of the middle 80% of its filled states, over all its element's atoms, and its marks are the means around their 10% and 90% points. Its count includes its share of the bonds, so a formally empty shell has one too.", "Energies are from the Fermi level, and states are counted down to −12 eV, or −17 for V 3d. A shell may have gaps between its marks, so its centre is a mean and needn't be a level. Weight in a distant band can pull a mark far out, and the centre too.", "Densities of states are of both spins, and are converged to about 5%, except beside narrow peaks and in dips. Those at the Fermi level are averaged over about 0.1 eV, so beside a steep edge they take in its tail.", "The rest of the states lies in shells that aren't named, such as most elements' outer s, or in no orbital, as between the atoms. Most metals' empty p shells aren't projected on, so their neighbours' counts and shares take in part of that weight.", "The remaining notes are on the crystal's structure and ground state.", "r²SCAN puts the magnetic metals Cr, Fe and Co too low in energy beside many of their compounds, so one that has been made can seem unstable, most of all where that element is among its competing phases.", "r²SCAN can give a metal moments that are too large, or that the real one lacks, and can choose the wrong order."], "values": {"filled_shells": {"V 3d": {"electrons_per_atom": 3.9, "centre_eV": -2.01, "lower_mark_eV": -3.7, "upper_mark_eV": -0.7}, "Fe 3d": {"electrons_per_atom": 6.8, "centre_eV": -2.62, "lower_mark_eV": -4.4, "upper_mark_eV": -0.9}}, "states_at_the_fermi_level_per_eV_per_atom": 0.32, "mean_states_per_eV_per_atom_in_ranges_from_the_fermi_level": {"−1.5 to 0 eV": 0.97, "−0.3 to 0 eV": 0.25, "0 to 0.3 eV": 0.52, "0 to 1.5 eV": 0.79}, "shares_at_the_fermi_level_percent": {"Fe 3d": 54, "V 3d": 14, "the rest": 32}, "states_at_the_fermi_level_per_eV_per_atom_of_its_element": {"V 3d": 0.27, "Fe 3d": 0.26}}, "structure": {"cell": {"a": 6.852}, "sites": [["Mg", "4a", 0, 0, 0], ["V", "4c", 0.25, 0.25, 0.25], ["Fe", "16e", 0.6258, 0.6258, 0.6258]], "relaxed_in": "r²SCAN", "starting_structure": "a calculated one from the Alexandria database"}, "ground_state": {"method": "r²SCAN", "program": "our DFT code", "energy_above_hull_meV_per_atom": 116, "magnetic_order": "ferrimagnetic"}, "notes_on_the_results": {"notes": ["Within 1.5 eV of the Fermi level the density of states, per eV and atom and averaged over about 0.1 eV, is highest (1.64) at −1.30 eV. Within 1.5 eV of the Fermi level it is lowest (0.23) at −0.15 eV."]}, "run_times": {"this_property": ["Our DFT code, r²SCAN single point with density of states (6 atoms, 9×9×9 k-mesh, 17×17×17 k-mesh for the density of states, spin-polarised): 38 s on 4 vCPUs (AMD EPYC)."]}}